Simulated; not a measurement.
{"formula": "LaGdCu2O2Se2", "space_group": "P4mm", "property": "orbital make-up of the electronic states", "method": {"name": "r²SCAN, with Löwdin's projections of the states", "program": "our DFT code", "known_error": "In our tests on 61 crystals, our DFT code and VASP agreed within 0.05 eV on a centre and 1 point on a share nine times in ten, but another choice of orbitals often changes a share by 10 to 60% of itself, and typically moves a centre by 0.1 eV, or by 0.3 for an early metal's d and 0.7 for a metal's p."}, "notes": ["Our DFT code projects the states on free atoms' orbitals, made orthogonal by Löwdin's method, and our own script averages over energy, so counts and shares are approximate.", "A shell's centre is the mean energy of the middle 80% of its filled states, over all its element's atoms, and its marks are the means around their 10% and 90% points. Its count includes its share of the bonds, so a formally empty shell has one too.", "What a shell has below the lowest energy that is counted, as in the 2s bands of N, O and F, is left out, so its count can be short.", "r²SCAN puts Gd's filled 4f states about 3 eV too high, and its empty ones too low.", "Energies are from the valence-band top, and states are counted down to −12 eV. A shell may have gaps between its marks, so its centre is a mean and needn't be a level. Weight in a distant band can pull a mark far out, and the centre too.", "The shares of the highest filled and the lowest empty state are means over any states that are degenerate with them. Those within 0.3 eV can differ, since a flatter band nearby can outweigh that state.", "The d shells of La and Gd are wide enough to take in part of the neighbours' states, so their weight in the filled states can be too high.", "The f shell of La is empty in the free atom, so its count is mixed in from other states, and its weight in the filled states depends much on the projection.", "r²SCAN puts the empty f levels of La too low, so their share of the lowest empty states can be too high.", "These states are calculated without spin–orbit coupling, which would split Gd 4f and Se 4p.", "The remaining notes are on the crystal's structure and ground state.", "r²SCAN binds monovalent Cu in oxides too weakly against divalent Cu and the metal, by about 0.1 eV for each Cu atom in our test against measurement. So it makes Cu₂O unstable against CuO and Cu, though the real one is stable.", "The gap in r²SCAN is typically 20 to 30% too narrow, by our tests.", "r²SCAN can choose the wrong magnetic order, or give one to a crystal that really has none."], "caution": "Some of these results are doubtful; see the notes after them.", "structure": {"cell": {"a": 3.984, "c": 8.78}, "sites": [["La", "1a", 0, 0, 0], ["Gd", "1b", 0.5, 0.5, 0.2726], ["Cu", "2c", 0.5, 0, 0.6335], ["O", "2c", 0.5, 0, 0.1459], ["Se", "1a", 0, 0, 0.4628], ["Se", "1b", 0.5, 0.5, 0.8076]], "relaxed_in": "r²SCAN", "starting_structure": "a calculated one from the Open Quantum Materials Database"}, "values": {"filled_shells": {"La 5d": {"electrons_per_atom": 1.3, "centre_eV": -4.2, "lower_mark_eV": -5.4, "upper_mark_eV": -1.8}, "La 4f": {"electrons_per_atom": 0.2, "centre_eV": -3.15, "lower_mark_eV": -4.7, "upper_mark_eV": -0.8}, "Gd 5d": {"electrons_per_atom": 1.3, "centre_eV": -4.2, "lower_mark_eV": -5.4, "upper_mark_eV": -2.1}, "Gd 4f": {"electrons_per_atom": 7.1, "centre_eV": -4.82, "lower_mark_eV": -5.0, "upper_mark_eV": -4.2}, "Cu 3d": {"electrons_per_atom": 9.8, "centre_eV": -2.11, "lower_mark_eV": -3.8, "upper_mark_eV": -0.9}, "O 2p": {"electrons_per_atom": 4.7, "centre_eV": -3.86, "lower_mark_eV": -5.0, "upper_mark_eV": -2.8}, "Se 4p": {"electrons_per_atom": 4.8, "centre_eV": -3.66, "lower_mark_eV": -5.6, "upper_mark_eV": -0.7}}, "shares_within_0.3_eV_of_the_valence_band_top_percent": {"Se 4p": 48, "Cu 3d": 43, "O 2p": 2, "La 5d": 2, "Gd 5d": 2, "La 4f": 1, "the rest": 2}, "shares_within_0.3_eV_of_the_conduction_band_bottom_percent": {"Gd 5d": 16, "Gd 4f": 13, "La 5d": 10, "La 4f": 9, "Se 4p": 6, "Cu 3d": 3, "O 2p": 2, "the rest": 41}, "shares_of_the_highest_filled_state_percent": {"Se 4p": 52, "Cu 3d": 41, "O 2p": 4, "Gd 5d": 1, "La 5d": 1, "the rest": 1}, "shares_of_the_lowest_empty_state_percent": {"Se 4p": 10, "Gd 5d": 10, "Cu 3d": 3, "Gd 4f": 1, "La 4f": 1, "the rest": 74}}, "ground_state": {"method": "r²SCAN", "program": "our DFT code", "energy_above_hull_meV_per_atom": 7, "magnetic_order": "antiferromagnetic"}, "notes_on_the_results": {"notes": ["The rest of the states lies in shells that aren't named, such as most elements' outer s, or in no orbital, as between the atoms. At the conduction-band bottom it is so large that the named shells are a poor description. Most metals' empty p shells aren't projected on, so their neighbours' counts and shares take in part of that weight."]}, "run_times": {"this_property": ["Our DFT code, r²SCAN single point with density of states (16 atoms, 75 k-points, 700-point k-mesh for the density of states, spin-polarised): 2.8 min on 16 vCPUs (Intel Xeon)."]}}